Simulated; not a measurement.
{"material": "BaNi2Al9", "space_group": "P6/mmm (191)", "method": "Plane-wave PAW DFT in our DFT code, on a perfect, fully ordered crystal, which may really be disordered, or stable only at another pressure or temperature. The main method, r²SCAN, relaxed it at 0 K within its space group, and searched its primitive cell for a lower electronic or magnetic state. Its Fermi surface is in r²SCAN, PBEsol, LAK (the meta-GGA of Lebeda, Aschebrock and Kümmel), HSE06 and r²SCAN with spin–orbit coupling, all from that structure and any moments, with no further search. Spin–orbit coupling is left out unless it's named. The interpolated bands were cut into sheets at a row of energies, for a thermal mean at 295 K, and Chambers's formula was summed over the electrons' semiclassical orbits on them, without magnetic breakdown. Except in any section on phonons, the scattering isn't calculated. Every state is assumed to have either the same mean free path λ or the same relaxation time, whose size then cancels from the weak-field Hall coefficient. In r²SCAN, PBEsol, LAK, HSE06 and r²SCAN with spin–orbit coupling the sheets are the program's coarser ones, since the run with the usual ones failed. The Hall tensors for assumed scattering in r²SCAN, PBEsol, LAK, HSE06 and r²SCAN with spin–orbit coupling, at 295 K, and any bands' parts of them, come instead from further runs, in which our own code summed the weak-field limit of Chambers's formula over the sheets' triangles, with no orbits. Those sheets were cut at the usual accuracy, though in r²SCAN, PBEsol, LAK, HSE06 and r²SCAN with spin–orbit coupling without the program's optional refinement.", "definitions": "The Hall tensor R is that of E = (R B) × J, and is negative for electrons. Its mean is a third of its trace. The Hall density is 1/|eR|, from that mean, and counts the carriers only for a single round pocket. ρλ is the resistivity times an equal path, and its mean is that of the mean conductivity. The Hall mobility is the size of the mean R over the mean resistivity, so in an anisotropic metal it mixes directions. It's left out where the anisotropy is extreme, or puts it above the mobility for every choice of axes. The ballistic conductance is per area of the named plane. x lies along a, y in the plane of a and b, and z at right angles to both.", "tests": "Our tests, as shares of a Hall tensor's largest component (or of 0.5e-10 m³/C, if that is more), for assumed scattering: in the main method, finer meshes and sheets moved about 4,000 metals' tensors at 0 K by a median 0.3%, about one in 100 by over 10%, and the worst by 56%. Our own sum over the triangles stands in for the orbits where the usual sheets failed, where ρλ differs over tenfold between directions, or where the tensors at 0 and 295 K lie very far apart. In PBEsol, VASP with BoltzTraP2 repeated 131 cells of up to 8 atoms within a median 2.5% for equal paths and 5% for equal times, though a tenth were over about 20% off, and the worst 73%. The finer settings moved the mean transverse magnetoresistance at 100 T nm by a median 0.3% of itself and up to 20%, where it's over 0.001%. HSE06's k-mesh is twice as coarse as the others', and neither it nor the phonons' meshes were tested.", "lab_check": "Our Hall coefficients missed their lab check, which was fixed beforehand for equal paths. In 15 nonmagnetic compounds at room temperature, two of them silicides and none an aluminide, the main method's differed from the measured ones by a median 59%, with one sign wrong, and 5 of 14 elements' signs were wrong too. For equal times the compounds' differed by 57%, with no sign wrong. With the phonons' own scattering they differed by 39%, with no sign wrong, in the 14 that gave a value. Most of the measurements are of films or were read off figures, and three doubtful ones were left out. Other studies of three of our worst misses, which we looked for only afterwards, differ from those used by up to tenfold and lie nearer to ours, so these figures may overstate our errors up to twofold.", "doubts": ["Some of these results are doubtful; see the notes after them."], "with_the_phonons'_scattering": "Its phonons weren't calculated, so its stability is unchecked too.", "Hall_coefficient_at_295_K_for_assumed_scattering_1e-10_m3_C": {"r²SCAN": {"equal_mean_free_paths": {"field along a": -1.12, "field along c": 2.78, "mean": 0.179}, "equal_relaxation_times": {"field along a": 5.3, "field along c": 3.75, "mean": 4.79}}, "PBEsol": {"equal_mean_free_paths": {"field along a": -0.993, "field along c": 2.83, "mean": 0.282}, "equal_relaxation_times": {"field along a": 5.43, "field along c": 4.5, "mean": 5.12}}, "LAK": {"equal_mean_free_paths": {"field along a": -1.13, "field along c": 2.66, "mean": 0.134}, "equal_relaxation_times": {"field along a": 5.45, "field along c": 3.19, "mean": 4.7}}, "HSE06": {"equal_mean_free_paths": {"field along a": -1.17, "field along c": 2.47, "mean": 0.044}, "equal_relaxation_times": {"field along a": 4.95, "field along c": 2.72, "mean": 4.21}}, "r²SCAN with spin–orbit coupling": {"equal_mean_free_paths": {"field along a": -1.2, "field along c": 2.91, "mean": 0.169}, "equal_relaxation_times": {"field along a": 5.24, "field along c": 3.94, "mean": 4.8}}}, "its_mean_for_equal_paths": {"sign": "It's within 0.05e-10 m³/C of zero in at least one method, so its sign is unsure.", "range_across_methods_1e-10_m3_C": 0.238, "as_percent_of_their_mean_size": 150.0}, "by_band_in_r²SCAN_for_equal_paths": {"about": "The bands near the Fermi level, upwards in energy, but for those with next to no part. Two that a screw axis sticks together on a face of the zone count as one.", "bands": [{"percent_of_the_conductivity": 6.2, "part_of_the_mean_Hall_coefficient_1e-10_m3_C": 1.33}, {"percent_of_the_conductivity": 18.1, "part_of_the_mean_Hall_coefficient_1e-10_m3_C": 1.14}, {"percent_of_the_conductivity": 35.2, "part_of_the_mean_Hall_coefficient_1e-10_m3_C": 1.19}, {"percent_of_the_conductivity": 21.7, "part_of_the_mean_Hall_coefficient_1e-10_m3_C": -1.19}, {"percent_of_the_conductivity": 15.8, "part_of_the_mean_Hall_coefficient_1e-10_m3_C": -1.15}, {"percent_of_the_conductivity": 2.7, "part_of_the_mean_Hall_coefficient_1e-10_m3_C": -0.905}, {"percent_of_the_conductivity": 0.3, "part_of_the_mean_Hall_coefficient_1e-10_m3_C": -0.241}]}, "magnetoresistance": {"about": "The rise of the resistivity in a field, in % and to no finer than 0.001, for equal paths. It depends only on the field times the path. A mean is over fields and currents along x, y and z. These values have no lab check.", "transverse_mean": {"r²SCAN": {"100 T nm": 2.8, "1000 T nm": 56.0}, "PBEsol": {"100 T nm": 2.8, "1000 T nm": 57.0}, "LAK": {"100 T nm": 2.5, "1000 T nm": 55.0}, "HSE06": {"100 T nm": 2.5, "1000 T nm": 54.0}, "r²SCAN with spin–orbit coupling": {"100 T nm": 2.6, "1000 T nm": 55.0}}, "longitudinal_mean": {"r²SCAN": {"100 T nm": 1.4, "1000 T nm": 21.0}, "PBEsol": {"100 T nm": 1.3, "1000 T nm": 21.0}, "LAK": {"100 T nm": 1.3, "1000 T nm": 21.0}, "HSE06": {"100 T nm": 1.1, "1000 T nm": 20.0}, "r²SCAN with spin–orbit coupling": {"100 T nm": 1.3, "1000 T nm": 21.0}}, "in_r²SCAN_at_100_T_nm": {"field along x": {"current along x": 1.7, "current along y": 3.4, "current along z": 2.1}, "field along y": {"current along x": 3.5, "current along y": 1.6, "current along z": 2.1}, "field along z": {"current along x": 2.8, "current along y": 2.8, "current along z": 0.82}}}, "Fermi_surface": {"r²SCAN": {"rho_lambda_1e-16_ohm_m2": {"along a": 20.1, "along c": 16.2, "mean": 18.6}, "mean_speed_1e5_m_s": 6.35, "ballistic_conductance_1e15_S_m2": {"(0001)": 0.432, "(10-10)": 0.379, "(11-20)": 0.38, "(10-11)": 0.425}}, "PBEsol": {"rho_lambda_1e-16_ohm_m2": {"along a": 19.9, "along c": 16.3, "mean": 18.6}, "mean_speed_1e5_m_s": 6.08, "ballistic_conductance_1e15_S_m2": {"(0001)": 0.429, "(10-10)": 0.381, "(11-20)": 0.381, "(10-11)": 0.423}}, "LAK": {"rho_lambda_1e-16_ohm_m2": {"along a": 20.6, "along c": 16.4, "mean": 19.0}, "mean_speed_1e5_m_s": 6.37, "ballistic_conductance_1e15_S_m2": {"(0001)": 0.424, "(10-10)": 0.37, "(11-20)": 0.371, "(10-11)": 0.417}}, "HSE06": {"rho_lambda_1e-16_ohm_m2": {"along a": 21.4, "along c": 16.8, "mean": 19.6}, "mean_speed_1e5_m_s": 7.18, "ballistic_conductance_1e15_S_m2": {"(0001)": 0.414, "(10-10)": 0.358, "(11-20)": 0.358, "(10-11)": 0.405}}, "r²SCAN with spin–orbit coupling": {"rho_lambda_1e-16_ohm_m2": {"along a": 20.2, "along c": 16.2, "mean": 18.7}, "mean_speed_1e5_m_s": 6.32, "ballistic_conductance_1e15_S_m2": {"(0001)": 0.43, "(10-10)": 0.377, "(11-20)": 0.377, "(10-11)": 0.423}}}, "at_0_K": {"Hall_coefficient_1e-10_m3_C": {"r²SCAN": {"equal_mean_free_paths": {"field along a": -0.916, "field along c": 2.52, "mean": 0.229}, "equal_relaxation_times": {"field along a": 5.56, "field along c": 3.44, "mean": 4.85}}}, "largest_change_of_a_component_with_finer_meshes_and_sheets_in_r²SCAN": {"equal_mean_free_paths": {"1e-10_m3_C": 0.037, "percent_of_the_largest_component": 1.5}, "equal_relaxation_times": {"1e-10_m3_C": 0.002, "percent_of_the_largest_component": 0.0}}}, "copper_calculated_likewise": {"Hall_coefficient_at_295_K_1e-10_m3_C": {"with_the_phonons'_scattering": {"r²SCAN": -0.399, "PBEsol": -0.389, "RPBE": -0.477}, "equal_mean_free_paths": {"r²SCAN": -0.357, "PBEsol": -0.358, "LAK": -0.35, "HSE06": -0.375}, "equal_relaxation_times": {"r²SCAN": -0.452, "PBEsol": -0.453, "LAK": -0.444, "HSE06": -0.472}}, "transverse_magnetoresistance_at_100_T_nm_percent": {"r²SCAN": 0.027, "PBEsol": 0.027, "LAK": 0.027, "HSE06": 0.028}}, "structure_in_r²SCAN": {"conventional_cell": {"lengths_A": [7.9113, 7.9113, 3.9533], "angles_deg": [90.0, 90.0, 120.0]}, "primitive_vectors_A": [[7.9113, 0.0, 0.0], [-3.9557, 6.8514, 0.0], [0.0, 0.0, 3.9533]], "fractional_sites": [["Ba", 0.0, 0.0, 0.0], ["Ni", 0.3333, 0.6667, 0.0], ["Ni", 0.6667, 0.3333, 0.0], ["Al", 0.5, 0.0, 0.0], ["Al", 0.0, 0.5, 0.0], ["Al", 0.5, 0.5, 0.0], ["Al", 0.2147, 0.4293, 0.5], ["Al", 0.5707, 0.7853, 0.5], ["Al", 0.2147, 0.7853, 0.5], ["Al", 0.7853, 0.5707, 0.5], ["Al", 0.4293, 0.2147, 0.5], ["Al", 0.7853, 0.2147, 0.5]]}, "notes_on_the_results": {"doubts": ["For a field along at least one axis, the Hall coefficient's sign depends on the scattering.", "In r²SCAN its bands' parts of the mean Hall coefficient for equal paths nearly cancel, so unequal scattering could change even its sign."]}, "run_times": ["r²SCAN relaxation of the crystal, with a search for lower electronic states, in our DFT code (12 atoms): 126 s on 32 vCPUs (AMD EPYC).", "r²SCAN Fermi sheets at 295 K, with their orbits in a magnetic field, in our DFT code, in which at least one calculation stopped for want of memory: 44 s on 16 vCPUs (AMD EPYC).", "r²SCAN Fermi sheets at 295 K, with their orbits in a magnetic field, in our DFT code (12 atoms): 165 s on 16 vCPUs (Intel Xeon).", "r²SCAN Fermi sheets at 0 K, with their orbits in a magnetic field, in our DFT code, 2 runs (12 atoms): 19 to 41 s each on 16 vCPUs (AMD EPYC, Intel Xeon).", "PBEsol Fermi sheets at 295 K, with their orbits in a magnetic field, in our DFT code, in which at least one calculation stopped for want of memory: 118 s on 16 vCPUs (Intel Xeon).", "PBEsol Fermi sheets at 295 K, with their orbits in a magnetic field, in our DFT code (12 atoms): 56 s on 16 vCPUs (AMD EPYC).", "LAK Fermi sheets at 295 K, with their orbits in a magnetic field, in our DFT code, in which at least one calculation stopped for want of memory: 202 s on 16 vCPUs (Intel Xeon).", "LAK Fermi sheets at 295 K, with their orbits in a magnetic field, in our DFT code (12 atoms): 43 s on 16 vCPUs (Intel Xeon).", "HSE06 Fermi sheets at 295 K, with their orbits in a magnetic field, in our DFT code, in which at least one calculation stopped for want of memory: 67 s on 16 vCPUs (AMD EPYC).", "HSE06 Fermi sheets at 295 K, with their orbits in a magnetic field, in our DFT code (12 atoms): 109 s on 16 vCPUs (Intel Xeon).", "r²SCAN with spin–orbit coupling Fermi sheets at 295 K, with their orbits in a magnetic field, in our DFT code, in which at least one calculation stopped for want of memory: 523 s on 16 vCPUs (Intel Xeon).", "r²SCAN with spin–orbit coupling Fermi sheets at 295 K, with their orbits in a magnetic field, in our DFT code (12 atoms): 244 s on 16 vCPUs (Intel Xeon).", "r²SCAN Fermi sheets at 295 K, for the sum over their triangles, in our DFT code (12 atoms): 64 s on 16 vCPUs (Intel Xeon).", "PBEsol Fermi sheets at 295 K, for the sum over their triangles, in our DFT code (12 atoms): 96 s on 16 vCPUs (AMD EPYC).", "LAK Fermi sheets at 295 K, for the sum over their triangles, in our DFT code (12 atoms): 40 s on 16 vCPUs (AMD EPYC).", "HSE06 Fermi sheets at 295 K, for the sum over their triangles, in our DFT code (12 atoms): 132 s on 16 vCPUs (Intel Xeon).", "r²SCAN with spin–orbit coupling Fermi sheets at 295 K, for the sum over their triangles, in our DFT code, in which at least one calculation stopped for want of memory: 63 s on 16 vCPUs (AMD EPYC).", "r²SCAN with spin–orbit coupling Fermi sheets at 295 K, for the sum over their triangles, in our DFT code (12 atoms): 58 s on 32 vCPUs (AMD EPYC)."]}